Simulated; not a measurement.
{"formula": "YPoBr", "space_group": "Pmmn", "property": "Bader charges", "method": {"name": "r²SCAN+rVV10, with Bader's analysis of the density", "program": "our DFT code", "known_error": "In our tests on over 100 crystals, our DFT code's and VASP's mean charges of an element differed by 0.01 e in the median, and by about 0.3 e at most, in perchlorates, where our DFT code's match a calculation with all the electrons."}, "notes": ["A Bader charge is not an oxidation state: in a salt it's usually smaller, and in an alloy it also counts how the atoms share the space.", "Our own script averages the atoms' charges, and gives any maximum of the density on a bond between two like atoms of a non-metal or metalloid to those atoms.", "The values leave out spin–orbit coupling.", "The remaining notes are on the crystal's structure and ground state.", "Nearly all the compounds of Po from which the hull is built are copies of like elements' compounds, so a missing competing phase is likelier than usual.", "Without spin–orbit coupling, the gap in r²SCAN+rVV10 of a compound of Pb, Bi or Po can be far wider than the real one, as it is in PbTe and Bi₂Te₃.", "With spin–orbit coupling a gap in r²SCAN+rVV10 is usually too narrow, so it needn't be nearer the real one than the gap without."], "structure": {"origin_choice": 2, "cell": {"a": 4.243, "b": 6.234, "c": 8.184}, "sites": [["Y", "2a", 0.25, 0.25, 0.1449], ["Po", "2b", 0.25, 0.75, 0.1416], ["Br", "2b", 0.25, 0.75, 0.6285]], "relaxed_in": "r²SCAN+rVV10", "starting_structure": "a guess, made by putting other elements into another crystal's structure, with its cell estimated from like compounds, by learned potentials and a fit to DFT's volumes"}, "values": {"mean_charges_e": {"Y": 1.9, "Po": -1.16, "Br": -0.73}, "mean_basin_volumes_Å3": {"Y": 16.3, "Po": 49.0, "Br": 41.9}}, "ground_state": {"method": "r²SCAN+rVV10", "program": "our DFT code", "energy_above_hull_meV_per_atom": 28, "magnetic_order": "none"}, "run_times": {"this_property": ["Our DFT code, r²SCAN+rVV10 single point with Bader charges (6 atoms, 200 k-points): 27 s on 4 vCPUs (Intel Xeon)."]}}